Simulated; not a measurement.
{"formula": "La3AlGe2", "space_group": "Pnma", "property": "magnetic ground state among collinear orders", "method": {"name": "r²SCAN", "program": "dft", "known_error": "On metals with no moment on V to Ni or in an f shell in our tests, it told rightly whether a magnet has a net moment or is an antiferromagnet in 4 of 7, gave moments to 7 of 18 that have no magnetic order, and made weak magnets' moments several times too large. Its competing phases and elements may have used any of our builds. Put on one zero, their energies agreed within 0.13 meV per atom in nine of ten, but about one magnetic run in fifty ended in another state."}, "notes": ["The moments are spins alone, and a site's is that within a sphere whose radius is about 0.4 of its atom's shortest bond.", "A label such as La1 counts that element's sites, in the structure's order.", "r²SCAN can give a metal moments that are too large, or that the real one lacks, and can choose the wrong order."], "caution": "Some of these results are doubtful; see the notes after them.", "values": {"magnetic_order": "antiferromagnetic", "kind_of_order_is_decided_in_this_method": false, "net_moment_μB_per_formula_unit": 0.0, "site_moments_μB": {"La1": [0.18, -0.18], "La2": [0.14, -0.14], "La3": [0.05, -0.05]}, "list_of_orders": [{"order": "the ground state's order (spins opposed in all of the La1–La1 pairs at 7.03 Å)", "energy_meV_per_magnetic_atom": -3.7}, {"order": "spins opposed in half of the La1–La1 pairs at 7.03 Å", "energy_meV_per_magnetic_atom": -1.4}, {"order": "parallel spins", "energy_meV_per_magnetic_atom": 0}, {"order": "no moments", "energy_meV_per_magnetic_atom": 37}]}, "structure": {"cell": {"a": 12.362, "b": 4.33, "c": 12.416}, "sites": [["La", "4c", 0.0629, 0.25, 0.1149], ["La", "4c", 0.191, 0.25, 0.7966], ["La", "4c", 0.3809, 0.25, 0.0616], ["Al", "4c", 0.1379, 0.25, 0.3648], ["Ge", "4c", 0.304, 0.25, 0.4878], ["Ge", "4c", 0.4641, 0.25, 0.8165]], "relaxed_in": "r²SCAN", "starting_structure": "a calculated one from the Alexandria database"}, "ground_state": {"method": "r²SCAN", "program": "dft", "energy_above_hull_meV_per_atom": 67}, "notes_on_the_results": {"notes": ["By their coarse meshes of k-points, the list's energies can be several meV off.", "The magnetic order is undecided, since the lowest states are too close to rank with confidence. One of them has a net moment of 1.1 μB per formula unit, and the values are for another. Spins are parallel out to 4.33 Å, and opposed in all of the La1–La2 pairs at 4.36 Å and in none at 6.07 Å.", "This is the lowest state found from 11 collinear starts. The list's distances and energies, per magnetic atom, are from rougher runs with fewer k-points, on the structure relaxed from parallel spins. With the full k-points, and relaxed only where that promised a gain, this state lies 3.9 meV per magnetic atom below parallel spins. Relaxing this order promised next to no gain, so its structure is the one to which the parallel start relaxed. The atoms that count as magnetic here are 2/3 of the La."]}}